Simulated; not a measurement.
{"material": "amorphous SiO₂/largely crystalline HfO₂ with an oxide layer of 50% Ba and 50% In", "family": "dipole layers between amorphous silica and largely crystalline hafnia", "design": {"dopant": "In", "codopant": "Ba", "share": 50}, "added_cations_1e14_per_cm2": {"Ba": 3.63, "In": 3.63}, "method": "Learned potentials made this structure. NEP89 quenched the two films, and PET-MAD relaxed them, and then, with every mass set to 25 u, melted the middle of the stack at 5000 K, held it at 3200 K for 4.5 ps, cooled it to 1400 K in 9 ps and then to 100 K, and relaxed it. r²SCAN at 500 eV (PAW, Γ point, dipole correction) then relaxed it for up to 12 steps, towards 0.12 eV/Å. Atoms tagged 0 stayed where the potentials put them, and those tagged 2 moved as one body. The undoped stacks' and crystalline oxides' values were calculated beforehand in the DFT code, with the same PAW files. A threshold shift is the vacuum step of a blank, which is the same stack with a layer of HfO₂, less this stack's.", "check_against_measurements": "This method missed its check: for six elements, differences between mean shifts were 0.32 V off, where 0.25 was allowed and predicting no change gives 0.44. That supports a large change's direction, and not its size. The other quantities are unchecked. No measured shift was compared for Ba. No measured shift was compared for In.", "limits": "There is no silicon channel, gate metal or fixed charge, and the layer was put at the interface by hand. The potentials have no explicit long-range electrostatics. PET-MAD's energies favour large dipoles more than r²SCAN's do, so it probably exaggerates differences between layers. The slab's free faces can set its gap. The melt's height is fixed by an assumed volume for each oxide, which the added thickness mostly repeats.", "note": "This is one small glass. Its step scatters from glass to glass by 0.6 to 1.2 V, depending on the layer, so only the mean of many is a prediction. A state's shares are as the DFT code divides it among the atoms, and another division would give other shares.", "zero_of_the_shifts": "The blank only adds HfO₂ to HfO₂, which should shift nothing, yet its vacuum step lies 0.26 ± 0.05 V from that of the stack with no layer, for an unknown cause. So the zero of these shifts is unsure by about that much, and those from the blank were mostly more negative than the measured ones.", "threshold_shift_of_all_cells_V": {"mean": -0.942, "standard_error": 0.076, "cells": 127, "mean_from_the_stack_with_no_layer": -0.672}, "r2SCAN": {"vacuum_step_hafnia_less_silica_eV": -1.363, "slab_gap_eV": 3.746, "highest_filled_state_shares": {"O": 0.93, "Si": 0.02, "Hf": 0.02, "Ba": 0.03, "In": 0.0}, "lowest_empty_state_shares": {"O": 0.55, "Si": 0.04, "Hf": 0.08, "Ba": 0.02, "In": 0.3}, "threshold_shift_V": -1.023, "largest_force_left_eV_per_angstrom": 0.062, "dopants": {"Ba": {"effective_coordination_number": 5.97, "oxygen_bond_angstrom": 2.777, "share_of_its_oxygens_on_Si": 0.83, "share_of_its_oxygens_on_Hf": 0.25}, "In": {"effective_coordination_number": 4.52, "oxygen_bond_angstrom": 2.097, "share_of_its_oxygens_on_Si": 0.53, "share_of_its_oxygens_on_Hf": 0.47}}, "Si_O_Si_bridges": 40, "oxygens_on_one_Si": 16, "O_O_bonds": 0}, "structure_from_the_learned_potentials": {"cell_angstrom": [10.5, 10.5, 30.0], "elements": "O Si Si Si O O O Si O O O Si Si O Si O Si Si Si O Si O O Si O O O Si Si O O O O O Si O O Si O O Si O O O O Si O O Si O O O O Si O Si O O O Si Si O O Si O O O O O O O O Hf O O Hf O O O O Hf O O Hf Hf O Hf O O O Hf O Hf O O O O O Hf O Hf O O O Hf O O Hf O O Hf Hf O O Hf O O O O Hf Hf O O O O Hf O Hf O O Hf O O O Hf O O O Hf O Hf O O Hf O O O O Ba In Ba O O Ba O In O O In O Ba In", "tags": "111000111110010001101110010110011100010110000011001010110000011100100001212122111212211222111112212121112212111121222211221111222212112222221121111111111111111111", "positions_angstrom": [[0.424, 5.761, 14.033], [1.909, 5.768, 13.385], [6.323, 7.437, 9.418], [1.159, 3.825, 6.247], [6.919, 7.622, 6.262], [6.469, 1.469, 6.484], [9.928, 4.37, 10.242], [8.681, 3.714, 11.121], [2.597, 1.859, 12.308], [7.791, 0.649, 11.516], [5.524, 8.616, 10.163], [8.874, 3.632, 6.572], [10.361, 4.846, 8.747], [5.902, 1.145, 16.602], [3.841, 4.795, 6.05], [1.033, 4.197, 7.833], [7.846, 0.888, 7.161], [7.193, 1.291, 10.136], [4.738, 10.031, 10.142], [4.77, 3.497, 5.652], [6.615, 5.802, 11.962], [10.037, 0.885, 10.511], [2.344, 9.983, 13.517], [8.081, 8.376, 7.146], [1.217, 0.791, 8.483], [8.041, 4.934, 11.988], [1.856, 8.238, 7.664], [2.51, 8.69, 14.522], [0.6, 10.474, 9.737], [8.982, 2.022, 6.866], [10.392, 9.069, 9.116], [1.856, 5.491, 11.796], [5.348, 5.041, 12.556], [6.933, 7.25, 12.646], [2.26, 1.358, 7.381], [3.602, 4.779, 7.65], [3.718, 9.927, 8.874], [9.321, 1.075, 11.996], [2.317, 4.683, 5.458], [7.589, 2.89, 10.239], [2.628, 3.754, 17.465], [7.567, 8.204, 8.706], [1.594, 2.268, 6.232], [10.159, 4.002, 5.621], [4.715, 6.122, 5.729], [6.066, 3.047, 6.535], [3.935, 8.693, 15.27], [5.632, 0.885, 10.032], [0.318, 7.854, 8.14], [0.245, 6.421, 8.913], [1.624, 10.081, 10.939], [8.157, 9.908, 6.605], [3.968, 4.041, 18.399], [4.162, 3.597, 8.592], [9.349, 2.72, 12.196], [7.556, 7.904, 14.017], [7.372, 3.883, 6.01], [3.384, 2.216, 8.193], [7.768, 0.681, 8.747], [3.17, 9.232, 7.498], [5.41, 7.195, 6.739], [4.106, 3.904, 10.122], [6.691, 6.239, 10.399], [2.625, 0.252, 12.1], [5.585, 6.609, 8.254], [2.811, 0.039, 6.604], [4.048, 10.179, 11.58], [9.612, 7.793, 7.019], [8.996, 4.578, 7.895], [4.389, 8.449, 6.807], [5.712, 3.369, 8.107], [2.575, 7.248, 13.689], [4.242, 10.475, 24.113], [7.407, 8.721, 20.797], [5.715, 10.476, 22.728], [5.714, 1.476, 18.529], [2.95, 8.732, 24.485], [8.235, 6.974, 22.534], [1.977, 0.035, 18.771], [6.315, 8.408, 17.228], [3.265, 0.006, 20.346], [8.238, 3.475, 22.535], [1.85, 5.085, 16.999], [4.243, 3.475, 24.116], [6.827, 5.228, 23.02], [4.665, 6.994, 18.944], [0.539, 5.55, 18.651], [5.71, 6.976, 22.726], [0.144, 1.725, 24.536], [0.143, 8.726, 24.538], [5.676, 5.198, 19.057], [9.429, 4.874, 19.9], [8.096, 3.399, 20.417], [7.059, 1.664, 20.972], [1.744, 5.264, 20.772], [2.989, 10.476, 22.527], [5.39, 8.724, 24.541], [1.882, 8.759, 20.884], [9.495, 3.475, 24.116], [7.233, 6.729, 15.102], [1.576, 5.23, 23.014], [1.836, 1.723, 20.879], [6.894, 9.318, 14.421], [1.567, 3.406, 18.804], [1.58, 1.727, 23.013], [0.459, 6.978, 22.723], [7.103, 0.06, 18.896], [6.83, 1.725, 23.021], [4.263, 1.87, 20.034], [9.905, 10.195, 19.258], [0.536, 1.483, 18.85], [8.497, 6.692, 20.506], [5.715, 3.476, 22.729], [7.026, 5.177, 20.898], [1.579, 8.728, 23.012], [0.464, 10.477, 22.722], [0.141, 5.227, 24.539], [5.388, 5.227, 24.542], [10.039, 7.269, 19.506], [3.026, 3.524, 20.413], [9.492, 6.976, 24.116], [8.241, 10.469, 22.535], [7.204, 6.857, 19.045], [9.114, 8.312, 16.723], [6.696, 3.303, 18.96], [8.357, 0.137, 20.42], [2.987, 3.478, 22.532], [9.497, 10.473, 24.115], [8.201, 5.228, 24.489], [8.204, 1.728, 24.491], [7.747, 6.854, 17.043], [2.947, 5.232, 24.485], [2.846, 2.598, 16.441], [6.271, 5.381, 17.174], [6.828, 8.726, 23.019], [2.983, 6.985, 22.53], [0.462, 3.478, 22.723], [2.951, 1.728, 24.484], [4.24, 6.978, 24.114], [5.391, 1.725, 24.542], [3.215, 6.974, 20.407], [4.606, 10.225, 18.706], [8.201, 8.725, 24.492], [5.858, 8.676, 19.224], [2.845, 4.535, 13.934], [1.96, 7.041, 18.76], [9.676, 5.814, 17.153], [9.924, 0.495, 13.319], [8.934, 0.069, 15.746], [0.849, 8.776, 18.99], [4.684, 5.927, 15.309], [4.295, 5.136, 20.675], [9.164, 8.006, 13.834], [10.049, 7.016, 11.662], [10.46, 1.696, 17.053], [5.487, 9.792, 15.91], [1.269, 8.639, 15.536], [4.417, 8.751, 20.729], [10.353, 7.143, 15.497], [9.461, 1.984, 20.076], [1.093, 2.508, 14.665], [3.461, 3.935, 11.974]]}, "structure_after_r2SCAN": {"cell_angstrom": [10.5, 10.5, 30.0], "elements": "O Si Si Si O O O Si O O O Si Si O Si O Si Si Si O Si O O Si O O O Si Si O O O O O Si O O Si O O Si O O O O Si O O Si O O O O Si O Si O O O Si Si O O Si O O O O O O O O Hf O O Hf O O O O Hf O O Hf Hf O Hf O O O Hf O Hf O O O O O Hf O Hf O O O Hf O O Hf O O Hf Hf O O Hf O O O O Hf Hf O O O O Hf O Hf O O Hf O O O Hf O O O Hf O Hf O O Hf O O O O Ba In Ba O O Ba O In O O In O Ba In", "tags": "111000111110010001101110010110011100010110000011001010110000011100100001212122111212211222111112212121112212111121222211221111222212112222221121111111111111111111", "positions_angstrom": [[0.448, 5.496, 14.014], [1.928, 5.583, 13.356], [6.337, 7.414, 9.421], [1.159, 3.825, 6.247], [6.919, 7.622, 6.262], [6.469, 1.469, 6.484], [9.937, 4.345, 10.234], [8.706, 3.664, 11.122], [2.59, 1.747, 12.35], [7.808, 0.598, 11.509], [5.527, 8.582, 10.167], [8.874, 3.632, 6.572], [10.361, 4.846, 8.747], [6.037, 0.707, 16.747], [3.841, 4.795, 6.05], [1.033, 4.197, 7.833], [7.846, 0.888, 7.161], [7.193, 1.255, 10.146], [4.735, 9.991, 10.151], [4.77, 3.497, 5.652], [6.627, 5.721, 11.926], [10.05, 0.871, 10.5], [2.314, 9.819, 13.515], [8.081, 8.376, 7.146], [1.217, 0.791, 8.483], [8.067, 4.88, 11.984], [1.856, 8.238, 7.664], [2.474, 8.523, 14.512], [0.612, 10.459, 9.734], [8.982, 2.022, 6.866], [10.392, 9.069, 9.116], [1.872, 5.304, 11.777], [5.366, 4.943, 12.501], [6.941, 7.161, 12.621], [2.26, 1.358, 7.381], [3.602, 4.779, 7.65], [3.718, 9.927, 8.874], [9.335, 1.027, 11.982], [2.317, 4.683, 5.458], [7.594, 2.852, 10.257], [2.729, 3.085, 17.404], [7.567, 8.204, 8.706], [1.594, 2.268, 6.232], [10.159, 4.002, 5.621], [4.715, 6.122, 5.729], [6.066, 3.047, 6.535], [3.887, 8.466, 15.275], [5.631, 0.847, 10.062], [0.318, 7.854, 8.14], [0.245, 6.421, 8.913], [1.614, 10.026, 10.938], [8.157, 9.908, 6.605], [4.071, 3.401, 18.323], [4.162, 3.597, 8.592], [9.38, 2.668, 12.193], [7.57, 7.631, 14.046], [7.372, 3.883, 6.01], [3.384, 2.216, 8.193], [7.768, 0.681, 8.747], [3.17, 9.232, 7.498], [5.41, 7.195, 6.739], [4.085, 3.894, 10.12], [6.739, 6.201, 10.371], [2.612, 0.142, 12.126], [5.585, 6.609, 8.254], [2.811, 0.039, 6.604], [4.037, 10.1, 11.588], [9.612, 7.793, 7.019], [8.996, 4.578, 7.895], [4.389, 8.449, 6.807], [5.712, 3.369, 8.107], [2.493, 7.107, 13.634], [4.357, 9.811, 24.044], [7.513, 8.04, 20.753], [5.83, 9.812, 22.659], [5.915, 0.858, 18.687], [3.065, 8.069, 24.416], [8.35, 6.31, 22.464], [2.081, -0.599, 18.692], [6.245, 7.768, 17.15], [3.349, -0.644, 20.277], [8.353, 2.811, 22.466], [1.908, 4.394, 16.909], [4.358, 2.812, 24.046], [6.942, 4.564, 22.95], [4.74, 6.337, 18.875], [0.604, 4.921, 18.526], [5.825, 6.313, 22.656], [0.258, 1.061, 24.467], [0.258, 8.063, 24.469], [5.784, 4.557, 18.956], [9.52, 4.224, 19.76], [8.237, 2.771, 20.355], [7.133, 1.002, 20.842], [1.862, 4.624, 20.714], [3.104, 9.812, 22.458], [5.505, 8.06, 24.472], [1.974, 8.098, 20.795], [9.61, 2.811, 24.047], [7.288, 6.336, 15.002], [1.691, 4.566, 22.945], [1.934, 1.063, 20.809], [6.91, 9.0, 14.562], [1.702, 2.764, 18.762], [1.695, 1.064, 22.943], [0.574, 6.315, 22.654], [7.244, -0.675, 18.85], [6.945, 1.062, 22.952], [4.372, 1.237, 20.055], [10.037, 9.559, 19.224], [0.642, 0.866, 18.849], [8.584, 6.066, 20.43], [5.83, 2.813, 22.66], [7.152, 4.539, 20.832], [1.694, 8.064, 22.942], [0.579, 9.813, 22.653], [0.256, 4.563, 24.469], [5.503, 4.563, 24.472], [10.164, 6.626, 19.486], [3.144, 2.895, 20.352], [9.607, 6.312, 24.046], [8.356, 9.806, 22.466], [7.296, 6.24, 18.959], [9.111, 7.837, 16.773], [6.852, 2.719, 18.897], [8.485, -0.537, 20.363], [3.102, 2.814, 22.462], [9.612, 9.81, 24.046], [8.316, 4.564, 24.42], [8.318, 1.064, 24.421], [7.794, 6.299, 16.947], [3.062, 4.568, 24.416], [2.88, 1.947, 16.348], [6.343, 4.81, 17.063], [6.943, 8.062, 22.95], [3.098, 6.321, 22.46], [0.577, 2.814, 22.654], [3.066, 1.065, 24.415], [4.354, 6.314, 24.045], [5.506, 1.062, 24.472], [3.294, 6.311, 20.33], [4.727, 9.616, 18.691], [8.316, 8.061, 24.422], [5.939, 8.021, 19.18], [2.905, 4.402, 13.938], [2.06, 6.387, 18.639], [9.763, 5.316, 17.048], [9.936, 0.4, 13.286], [9.054, -0.332, 15.703], [0.948, 8.132, 18.879], [4.636, 5.754, 15.439], [4.422, 4.483, 20.6], [9.179, 7.789, 13.874], [10.111, 6.944, 11.676], [10.486, 1.243, 17.112], [5.497, 9.404, 16.046], [1.221, 8.426, 15.527], [4.51, 8.088, 20.666], [10.378, 6.841, 15.472], [9.576, 1.316, 20.097], [1.06, 2.392, 14.68], [3.517, 3.78, 11.992]]}, "run_times": ["melt and quench of 2 cells with the learned potential PET-MAD, 64 runs (162 atoms): 2,210 to 11,181 s each on 4 vCPUs (AMD EPYC, Intel Xeon).", "r²SCAN relaxation, 127 runs (162 atoms): 112 to 1,257 s each on 16 vCPUs (AMD EPYC, Intel Xeon).", "HSE06 single point, 4 runs (162 atoms): 539 to 985 s each on 16 vCPUs (AMD EPYC, Intel Xeon)."]}